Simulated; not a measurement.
{"formula": "CoMnFeO4", "space_group": "P4_122", "property": "relaxed structure and formation energy", "method": {"name": "r²SCAN+U (U = 2.3 eV on Co, 1.7 eV on Mn and 2.5 eV on Fe)", "program": "dft", "known_error": "On oxides and halides with a U in our tests, it missed measured formation enthalpies by 0.03 eV per atom and volumes by 1% on average. Its competing phases and elements may have used any of our builds. Put on one zero, their energies agreed within 0.13 meV per atom in nine of ten, but about one magnetic run in fifty ended in another state."}, "notes": ["A learned potential took the relaxation's first steps, and DFT finished it. No distortion of lower symmetry was looked for, except any that an order of spins or orbitals brings, so the crystal may be unstable against one.", "The hull is built from a list of measured and predicted phases of these elements, in the same method. Most of those were relaxed by a learned potential and then loosely by DFT, which in a few left the potential's cell as it was.", "The energies of the metals with a U, and of O₂, F₂ and Cl₂, each have a shift that is fitted to measured formation enthalpies.", "A label such as O1 counts that element's sites, in the structure's order.", "The formation energy is relative to Co's fitted energy, Mn's fitted energy, Fe's fitted energy and O₂'s fitted energy.", "Our list of phases has no other structure of this formula, so none was compared.", "In our tests on oxides, the gap in r²SCAN with a U missed measured ones by 0.5 eV on average, and was about as often too wide as too narrow.", "r²SCAN+U can choose the wrong magnetic order, or give one to a crystal that really has none."], "caution": "Some of these results are doubtful; see the notes after them.", "structure": {"cell": {"a": 5.856, "c": 8.82}, "sites": [["Co", "4c", 0.2462, 0.2462, 0.375], ["Mn", "4a", 0, 0.2524, 0], ["Fe", "4b", 0.5, 0.2493, 0], ["O", "8d", 0.0285, 0.2443, 0.7516], ["O", "8d", 0.2453, 0.4825, 0.9873]], "relaxed_in": "r²SCAN+U (U = 2.3 eV on Co, 1.7 eV on Mn and 2.5 eV on Fe)", "before_relaxation": {"source": "a calculated one from the Open Quantum Materials Database", "space_group": "P4_122", "cell": {"a": 5.867, "c": 8.668}, "sites": [["Co", "4c", 0.2479, 0.2479, 0.375], ["Mn", "4a", 0, 0.2519, 0], ["Fe", "4b", 0.5, 0.2495, 0], ["O", "8d", 0.0268, 0.2468, 0.75], ["O", "8d", 0.2474, 0.4827, 0.9889]]}}, "values": {"formation_energy_eV_per_atom": -1.697, "energy_above_hull_meV_per_atom": 23, "band_gap_eV": 0.52, "gap_is_direct": false, "least_direct_gap_eV": 0.77, "density_g_per_cm3": 5.13, "volume_Å3_per_atom": 10.8, "magnetic_order": "ferrimagnetic", "kind_of_order_is_decided_in_this_method": false, "net_moment_μB_per_formula_unit": 6.0, "dimensions_of_bonding": 3, "is_polar": false, "nearest_neighbours_Å": {"Mn–O": 1.94, "Co–O": 1.96, "Fe–O": 1.98}, "neighbours": {"Co": "4 O (2 at 1.96 and 2 at 2.00 Å) [CoO₄ tetrahedron]", "Mn": "6 O (2 at 1.94, 2 at 1.97 and 2 at 2.20 Å) [MnO₆ octahedron, uneven bonds, angles 84 to 97°]", "Fe": "6 O (2 at 1.98, 2 at 2.03 and 2 at 2.10 Å) [FeO₆ octahedron, angles 83 to 98°]", "O1": "2 Mn at 1.94 and 2.20 Å, 1 Co at 1.96 Å and 1 Fe at 1.98 Å", "O2": "1 Mn at 1.97 Å, 1 Co at 2.00 Å and 2 Fe at 2.03 and 2.10 Å"}, "shortest_distances_of_other_pairs_Å": {"Mn–Fe": 2.93, "Fe–Fe": 3.03, "Mn–Mn": 3.04, "Co–Mn": 3.44, "Co–Fe": 3.44, "Co–Co": 3.63}, "lowest_mixture_of_other_formulas": [{"formula": "CoMn2O4", "space_group": "I4_1/amd", "share_of_atoms": 0.5, "formation_energy_eV_per_atom": -1.839, "structure_is_from": "the Materials Project"}, {"formula": "CoFe2O4", "space_group": "Imma", "share_of_atoms": 0.5, "formation_energy_eV_per_atom": -1.6, "structure_is_from": "the Materials Project"}], "energy_above_that_mixture_meV_per_atom": 23}, "notes_on_the_results": {"notes": ["Through its 4 O, Co shares corners with 6 Mn and 6 Fe. Through its 6 O, Mn shares edges with 2 Mn and 4 Fe, and corners with 6 Co. Through its 6 O, Fe shares edges with 4 Mn and 2 Fe, and corners with 6 Co.", "The magnetic order is undecided, since the lowest states are too close to rank with confidence.", "In rougher runs, whose k-points may differ, another magnetic order lies only 0.9 meV per Co or Mn or Fe atom above the one that is given, and has a gap in r²SCAN+U that is about 0.4 eV wider.", "Occupations of the d shells' natural orbitals, out of 1 for each spin, with U = 2.3 eV on Co and 2.5 eV on Fe and 1.7 eV on Mn: Co, majority 0.99 × 5 and minority 0.99, 0.98, 0.11, 0.10 × 2; Mn, majority 1.00 × 3, 0.98, 0.46 and minority 0.25, 0.16, 0.08, 0.07, 0.06; Fe, majority 1.00 × 3, 0.99 × 2 and minority 0.29, 0.25, 0.09 × 2, 0.08.", "The electrons with a U may settle in several states, and this is the lowest that a search found in this cell.", "The band gap is indirect, from Γ to A. Both edges of the gap belong to the majority spin. The least direct gap within one spin lies at a point near k = (0.5, 0.5, 0.09). Here k is in the reciprocal axes of the conventional cell."]}, "run_times": {"relaxation_and_ground_state": ["The learned potential PET-OMat, first guess at the structure, which DFT may not use (28 atoms): 15 s on 4 vCPUs (Intel Xeon).", "r²SCAN+U single point, 9 runs (28 atoms, spin-polarised): from 27 s (36 k-points, light settings) to 61 s (64 k-points, light settings) on 4 vCPUs, summing to 6.4 min.", "r²SCAN+U single point, 58 runs (spin-polarised): from 16 s (28 atoms, 64 k-points, light settings) to 50 s (28 atoms, 256 k-points) on 16 vCPUs (AMD EPYC), summing to 25 min.", "r²SCAN+U search for the lowest filling of the orbitals, 3 runs (28 atoms, 8 k-points, spin-polarised, light settings): 25 s to 2.4 min each on 4 vCPUs, summing to 5.2 min.", "r²SCAN+U relaxation, 4 runs (spin-polarised): from 32 s (28 atoms, 64 k-points, 7 steps) to 79 s (56 atoms, 16 k-points, 6 steps) on 16 vCPUs (AMD EPYC), summing to 3.8 min.", "r²SCAN+U single point with band energies, 3 runs (28 atoms, 150 k-points, spin-polarised): from 32 s (bands at 14 k-points) to 54 s (bands at 63 k-points) on 16 vCPUs (AMD EPYC), summing to 2.0 min.", "Together these used 9.1 vCPU-hours."]}}